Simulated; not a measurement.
{"formula": "CaCd5O6", "space_group": "C2/m", "property": "relaxed structure and formation energy", "method": {"name": "r²SCAN", "program": "dft", "known_error": "On oxides and halides in our tests, it missed measured formation enthalpies by 0.07 eV per atom and volumes by 1% on average. Its competing phases and elements may have used any of our builds. Put on one zero, their energies agreed within 0.13 meV per atom in nine of ten, but about one magnetic run in fifty ended in another state."}, "notes": ["A learned potential took the relaxation's first steps, and DFT finished it. No distortion of lower symmetry was looked for, except any that an order of spins or orbitals brings, so the crystal may be unstable against one.", "The hull is built from a list of measured and predicted phases of these elements, in the same method. Most of those were relaxed by a learned potential and then loosely by DFT, which in a few left the potential's cell as it was.", "A label such as Cd1 counts that element's sites, in the structure's order.", "The formation energy is relative to fcc Ca, hcp Cd and O₂ molecules.", "Our list of phases has no other structure of this formula, so none was compared.", "The gap of an oxide of Zn, Cd, In or tetravalent Sn in r²SCAN is often half the real one."], "values": {"formation_energy_eV_per_atom": -1.593, "energy_above_hull_meV_per_atom": 0, "cohesive_energy_eV_per_atom": 3.63, "band_gap_eV": 0.79, "gap_is_direct": false, "least_direct_gap_eV": 0.9, "density_g_per_cm3": 7.36, "volume_Å3_per_atom": 13.13, "magnetic_order": "none", "dimensions_of_bonding": 3, "is_polar": false, "nearest_neighbours_Å": {"Cd–O": 2.34, "Ca–O": 2.37}, "neighbours": {"Ca": "6 O at 2.37 Å [CaO₆ octahedron]", "Cd1": "6 O (2 at 2.34 and 4 at 2.37 Å) [CdO₆ octahedron]", "Cd2": "6 O (2 at 2.35 and 4 at 2.36 Å) [CdO₆ octahedron]", "Cd3": "6 O (2 at 2.34 and 4 at 2.37 Å) [CdO₆ octahedron]", "O1": "5 Cd (1 at 2.34, 2 at 2.36 and 2 at 2.37 Å) and 1 Ca at 2.37 Å", "O2": "5 Cd at 2.34 to 2.37 Å and 1 Ca at 2.37 Å"}, "shortest_distances_of_other_pairs_Å": {"Cd–Cd": 3.32, "Ca–Cd": 3.33}, "lowest_mixture_of_other_formulas": [{"formula": "CdO", "space_group": "Fm-3m", "share_of_atoms": 0.5, "formation_energy_eV_per_atom": -1.257, "structure_is_from": "the Materials Project"}, {"formula": "CaCd2O3", "space_group": "Immm", "share_of_atoms": 0.5, "formation_energy_eV_per_atom": -1.926, "structure_is_from": "Alexandria"}], "energy_above_that_mixture_meV_per_atom": -2}, "structure": {"cell": {"a": 5.777, "b": 10.01, "c": 5.776, "beta": 109.4}, "sites": [["Ca", "2a", 0, 0, 0], ["Cd", "2d", 0, 0.5, 0.5], ["Cd", "4g", 0, 0.3336, 0], ["Cd", "4h", 0, 0.1685, 0.5], ["O", "4i", 0.2508, 0, 0.7475], ["O", "8j", 0.2492, 0.3325, 0.7509]], "relaxed_in": "r²SCAN", "before_relaxation": {"source": "a calculated one from the Open Quantum Materials Database", "space_group": "C2/m", "cell": {"a": 5.81, "b": 10.044, "c": 5.822, "beta": 109.52}, "sites": [["Ca", "2a", 0, 0, 0], ["Cd", "2d", 0, 0.5, 0.5], ["Cd", "4g", 0, 0.3338, 0], ["Cd", "4h", 0, 0.169, 0.5], ["O", "4i", 0.2492, 0, 0.7479], ["O", "8j", 0.2499, 0.3332, 0.7519]]}}, "notes_on_the_results": {"notes": ["Through its 6 O, Ca shares edges with 12 Cd, and corners with 6 Cd. Through their 6 O, Cd1 and Cd3 each share edges with 2 Ca and 10 Cd, and corners with 2 Ca and 4 Cd (Cd–O–Cd 179 to 180°). Through its 6 O, Cd2 shares edges with 3 Ca and 9 Cd, and corners with 6 Cd (Cd–O–Cd 179 to 180°).", "The relaxed crystal is itself among the listed phases, one from OQMD.", "No moments survive from a start with parallel spins.", "The band gap is indirect, from a point near k = (0.45, 0, −0.63) to Γ. The least direct gap lies at Γ. Here k is in the reciprocal axes of the conventional cell."]}, "run_times": {"relaxation_and_ground_state": ["The learned potential PET-MAD, first guess at the structure, which DFT may not use (12 atoms): 13 s on 4 vCPUs (AMD EPYC).", "r²SCAN single point, 3 runs (12 atoms): from 15 s (63 k-points, spin-polarised) to 23 s (288 k-points) on 4 vCPUs (AMD EPYC), summing to 56 s.", "r²SCAN relaxation (12 atoms, 5×5×5 k-mesh, 5 steps): 9 s on 16 vCPUs (AMD EPYC).", "r²SCAN single point with band energies (12 atoms, 135 k-points, bands at 223 k-points): 13 s on 16 vCPUs (AMD EPYC).", "r²SCAN single point with band energies (12 atoms, 135 k-points, bands at 30 k-points): 12 s on 4 vCPUs (AMD EPYC).", "Together these used 11 vCPU-minutes."]}}